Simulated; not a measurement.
{"formula": "Sr2Pt3InAl4", "space_group": "P-4m2", "property": "optical response and colour of a metal", "method": {"name": "r²SCAN", "program": "dft", "known_error": "In our tests on 21 metals, its reflectance near 633 nm missed the measured one by 4 percentage points in the median, but by 19 to 28 in copper, TiN and AuAl₂, and in an earlier test by 38 in VN."}, "notes": ["The spectrum is that of independent particles, without local fields or spin–orbit coupling. The free electrons' damping isn't calculated, but taken as 0.1 eV. The transitions between bands are smeared by 0.1 eV, and their lifetimes, which would smooth peaks and dips, are left out.", "A reflectance is a flat surface's at normal incidence, and the colour is that of its mirror reflection in daylight. They and ε are means over polarisations. The film is free-standing and has that mean ε, and the sunlight is AM1.5G. The sphere is far smaller than the wavelength, and a value for a range is a mean over photon energy.", "The lowest plasmon is taken as the first energy at which ε₁ rises through zero with an ε₂ under 2, or under 5 if that zero is sharp. The strongest peak of energy loss can lie far higher. Over 8 eV ε₁ often grazes zero, so the plasmon can be many eV wide, and another zero could have counted. Its energy hasn't been tested against measurement."], "values": {"unscreened_plasma_energy_of_free_electrons_eV": 4.79, "least_unscreened_plasma_energy_over_polarisations_eV": 2.97, "polarisation_of_plasmon_and_onset": "across c", "lowest_plasmon_eV": 13.78, "interband_onset_eV": null, "reflectance_percent": {"450 nm": 56, "550 nm": 64, "633 nm": 66, "650 nm": 66}, "permittivity_at_633_nm": {"ε1": -11, "ε2": 17}, "interband_ε2": {"0.5 eV": 58, "0.75 eV": 41, "1 eV": 34, "1.25 eV": 25, "1.5 eV": 20, "2 eV": 15, "3 eV": 5.8, "5 eV": 6.3}, "plasmonic_quality_−ε1/ε2_at_633_nm": 0.66, "colour_CIELAB": {"L*": 84, "a*": -2, "b*": 7, "C*": 8}, "sunlight_absorbed_by_an_opaque_piece_percent": 33, "daylight_through_a_10_nm_film_percent": 31, "width_of_hyperbolic_range_eV": 0.0, "absorption_of_a_small_sphere_in_water_um2_per_um3": {"400 to 700 nm": 28, "700 to 1350 nm": 5.1}, "mean_interband_ε2_from_800_to_2500_nm": 33}, "structure": {"cell": {"a": 4.37, "c": 10.815}, "sites": [["Sr", "2g", 0, 0.5, 0.2554], ["Pt", "1a", 0, 0, 0], ["Pt", "2g", 0, 0.5, 0.6215], ["In", "1b", 0.5, 0.5, 0], ["Al", "1c", 0.5, 0.5, 0.5], ["Al", "1d", 0, 0, 0.5], ["Al", "2g", 0, 0.5, 0.8558]], "relaxed_in": "r²SCAN", "starting_structure": "a calculated one from the Alexandria database"}, "ground_state": {"method": "r²SCAN", "program": "dft", "energy_above_hull_meV_per_atom": 93, "magnetic_order": "none"}, "notes_on_the_results": {"notes": ["The free electrons' plasma energy is 4.79 eV (5.5 across c and 3.0 along c). The plasmon is given for light polarised across c, where the crystal conducts best. That polarisation's ε₁ first rises through zero at 6.78 eV, but with an ε₂ of 3.4 that is too damped to count as a plasmon. With such a loss a zero counts only if its width is under a fifth of its energy, and this one's width is more than that energy. The lowest zero that is sharp, or has little loss, is the plasmon at 13.78 eV. By axis, the lowest plasmons are: none under 8 eV (a zero at 6.78 eV is too damped) across c and 3.16 eV (a zero at 0.90 eV is too damped) along c.", "Up to 8 eV, the mean ε₂ of the transitions between bands has a local peak of 7.0 at 4.5 eV. For light polarised across c, the ε₂ of the transitions between bands is already over 1 at 0.3 eV, the lowest energy that is looked at, so no onset is given. A clear window, in which it stays under 1 just above the plasmon, is looked for only where the plasmon lies under 5 eV.", "At 633 nm, depending on the polarisation, it reflects 65% across c and 68% along c, a contrast of 3 points.", "The absorption of a small sphere of it in water has no strong, clear peak between 0.5 and 5 eV, but rises to 76 μm² per μm³ by 5 eV. The sphere's plasmon needs ε₁ near −3.5 and a small ε₂.", "From 3.16 eV to 4.47 eV, ε₁ is negative for one polarisation and positive for another, and that is the widest of several such stretches. But to count as hyperbolic it has to be larger in size than ε₂ in both, and no such range is 0.05 eV wide. Within that stretch it comes nearest at 3.27 eV, where ε is −2.1 + 5.9i across c and 1.7 + 4.9i along c."]}, "run_times": {"this_property": ["r²SCAN single point with independent-particle optics (10 atoms, 294 k-points, 147-point k-mesh for the optics, 139 bands, k·p interpolation between the k-points): 2.8 min on 4 vCPUs (Intel Xeon)."]}}